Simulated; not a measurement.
{"formula": "SrLa3Cu4O10", "space_group": "Pm", "property": "magnetic ground state among collinear orders", "method": {"name": "r²SCAN", "program": "dft", "known_error": "On oxides and halides that come out as metals without a U in our tests, it told rightly whether a magnet has a net moment or is an antiferromagnet in 25 of 44, and gave moments to 32 of 38 that have no magnetic order. Its competing phases and elements may have used one too. Put on one zero, their energies agreed within 0.13 meV per atom in nine of ten, but about one magnetic run in fifty ended in another state."}, "notes": ["The moments are spins alone, and a site's is that within a sphere whose radius is about 0.4 of its atom's shortest bond.", "A label such as Cu1 counts that element's sites, in the structure's order.", "Without a U, r²SCAN can turn an insulating oxide or halide with moments into a metal.", "r²SCAN can give a metal moments that are too large, or that the real one lacks, and can choose the wrong order."], "caution": "Some of these results are doubtful; see the notes after them.", "structure": {"cell": {"a": 5.459, "b": 3.858, "c": 10.554, "beta": 90.13}, "sites": [["Sr", "1a", 0.0058, 0, 0.0006], ["La", "1a", 0.111, 0, 0.4984], ["La", "1a", 0.4985, 0, 0.7818], ["La", "1a", 0.6085, 0, 0.2734], ["Cu", "1b", 0.0188, 0.5, 0.7465], ["Cu", "1b", 0.0894, 0.5, 0.2459], ["Cu", "1b", 0.5201, 0.5, 0.028], ["Cu", "1b", 0.5927, 0.5, 0.5324], ["O", "1a", 0.0169, 0, 0.7376], ["O", "1a", 0.0873, 0, 0.2491], ["O", "1a", 0.5141, 0, 0.0343], ["O", "1a", 0.5866, 0, 0.535], ["O", "1b", 0.2649, 0.5, 0.9116], ["O", "1b", 0.2996, 0.5, 0.6372], ["O", "1b", 0.3665, 0.5, 0.3537], ["O", "1b", 0.7466, 0.5, 0.8499], ["O", "1b", 0.787, 0.5, 0.1458], ["O", "1b", 0.8684, 0.5, 0.4267]], "relaxed_in": "r²SCAN", "starting_structure": "a calculated one from the Materials Project"}, "values": {"magnetic_order": "antiferromagnetic", "kind_of_order_is_decided_in_this_method": true, "net_moment_μB_per_formula_unit": 0.0, "site_moments_μB": {"Cu1": [0.11, -0.11], "Cu2": [0.43, -0.43], "Cu3": [0.05, -0.05], "Cu4": [0.42, -0.42], "O7": [0.09, -0.09], "O8": [0.04, -0.04], "O10": [0.09, -0.09]}, "list_of_orders": [{"order": "spins opposed in none of the Cu1–Cu4 pairs at 3.25 Å, all of the Cu1–Cu1 pairs at 3.86 Å, all of the Cu2–Cu2 pairs at 3.86 Å, all of the Cu4–Cu4 pairs at 3.86 Å and none of the Cu2–Cu4 pairs at 4.06 Å", "energy_meV_per_magnetic_atom": -44}, {"order": "spins opposed in none of the Cu1–Cu4 pairs at 3.25 Å, all of the Cu1–Cu1 pairs at 3.86 Å, all of the Cu2–Cu2 pairs at 3.86 Å, all of the Cu4–Cu4 pairs at 3.86 Å and all of the Cu2–Cu4 pairs at 4.06 Å", "energy_meV_per_magnetic_atom": -34}, {"order": "spins opposed in all of the Cu1–Cu4 pairs at 3.25 Å, all of the Cu1–Cu1 pairs at 3.86 Å, all of the Cu2–Cu2 pairs at 3.86 Å, all of the Cu4–Cu4 pairs at 3.86 Å and none of the Cu2–Cu4 pairs at 4.06 Å", "energy_meV_per_magnetic_atom": -31}, {"order": "no moments", "energy_meV_per_magnetic_atom": 0}]}, "ground_state": {"method": "r²SCAN", "program": "dft", "energy_above_hull_meV_per_atom": 6}, "notes_on_the_results": {"notes": ["By their coarse meshes of k-points, the list's energies can be several meV off.", "Spins are opposed in all of the Cu2–Cu2 pairs at 3.86 Å and in all of the Cu4–Cu4 pairs at 3.86 Å. The spins form (011) layers 1.0 to 2.6 Å apart, two up and two down. The pairs that O bridges at over 140° are Cu–O–Cu at 3.86 Å (177 to 178°), all opposed; and Cu–O–Cu at 4.07 Å (159 to 160°), all parallel.", "This is the lowest state found from 13 collinear starts. The list's distances and energies, per magnetic atom, are from rougher runs with fewer k-points, on the structure relaxed from parallel spins. The order that ends lowest has all of Cu2–Cu2 at 3.86 Å, all of Cu4–Cu4 at 3.86 Å and none of Cu2–Cu4 at 4.06 Å opposed. With the two compared states relaxed and with the full k-points, this state lies 43 meV per magnetic atom below the state without moments. The atoms that count as magnetic here are half of the Cu."]}}